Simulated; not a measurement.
{"formula": "LaAuSb", "space_group": "P6_3/mmc", "property": "vacancy", "of": {"defect": "La vacancy", "charge": 0}, "method": {"name": "r²SCAN+rVV10 supercell, relaxed in a fixed cell", "program": "dft", "known_error": "In 25 pure metals the vacancy's energy was 0.3 eV from the measured one on average and up to 1.1 eV off; no alloy or metallic compound was checked, and of magnetic compounds only two oxides, whose O vacancies were 0.3 and 0.9 eV too high."}, "notes": ["An element's sites are numbered in the order in which the structure lists them.", "The values leave out spin–orbit coupling."], "structure": {"cell": {"a": 4.662, "c": 16.991}, "sites": [["La", "2a", 0, 0, 0], ["La", "2b", 0, 0, 0.25], ["Au", "4f", "1/3", "2/3", 0.1611], ["Sb", "4f", "1/3", "2/3", 0.6115]], "relaxed_in": "r²SCAN+rVV10", "starting_structure": "a measured one from the Crystallography Open Database"}, "values": {"formation_energy_with_its_atom_put_in_its_element_eV": null, "element_as": null, "change_of_net_moment_muB": null}, "ground_state": {"method": "r²SCAN+rVV10", "program": "dft", "energy_above_hull_meV_per_atom": 4, "magnetic_order": "none"}, "notes_on_the_results": {"notes": ["Its energy isn't settled. Of the 30 atoms over 5.7 Å away, it moves 1 by more than the 0.5 Å that is allowed. The largest such move is Au's 0.65 Å, so the supercell may be too small for it, or the crystal unstable. In a supercell of 48 atoms that repeats every 9.3 Å, the calculation gave 3.84 eV for the vacancy on La1, against double hcp La (space group P6_3/mmc). A lone vacancy's energy in this crystal may be very different, so nothing here counts as a value. A learned potential (PET-OMat) gave DFT its first guess."]}, "run_times": {"this_property": ["The learned potential PET-OMat, relaxations of a supercell with a vacancy (47 atoms, 2 defect positions): 56 s on 16 vCPUs (AMD EPYC).", "r²SCAN+rVV10 relaxation in a fixed cell, 6 runs (18 k-points): from 27 s (47 atoms, 7 steps) to 3.1 min (48 atoms, 6 steps) on 16 vCPUs, summing to 9.7 min.", "r²SCAN+rVV10 single point, 5 runs: from 27 s (47 atoms, 18 k-points) to 12 min (47 atoms, 196 k-points) on 16 vCPUs, summing to 16 min.", "r²SCAN+rVV10 single point (12 atoms, 72 k-points): 23 s on 4 vCPUs (Intel Xeon).", "Together these used 7.0 vCPU-hours.", "Its runs, timed or not, include those on the perfect crystal, but not any shared ones behind its element's energy."]}}